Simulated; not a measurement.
{"formula": "Ni8P", "space_group": "I4/mmm", "property": "magnetic moments under pressure", "method": {"name": "r²SCAN, from cells of slightly less and more volume with the shape and atoms relaxed, at 0 K", "program": "dft", "known_error": "In our tests of r²SCAN on three strongly magnetic metals, the net moment's fall with pressure was within 12% of the measured one in two of them, but three times too small in YFe₂, and in 29 crystals whose d ln m/d ln V was 1 or more, another meta-GGA found no magnetic order in half, and typically differed by a factor of two in the rest."}, "notes": ["The remaining notes are on the crystal's structure and ground state.", "r²SCAN can give a metal moments that are too large, or that the real one lacks, and can choose the wrong order."], "values": {"log_moment_slope_with_log_volume": 1.58, "hydrostatic_bulk_modulus_GPa": 219}, "structure": {"cell": {"a": 7.321, "c": 3.498}, "sites": [["Ni", "8h", 0.3363, 0.3363, 0], ["Ni", "8i", 0.331, 0, 0], ["P", "2a", 0, 0, 0]], "relaxed_in": "r²SCAN", "starting_structure": "a calculated one from the Alexandria database"}, "ground_state": {"method": "r²SCAN", "program": "dft", "energy_above_hull_meV_per_atom": 92, "magnetic_order": "ferromagnetic"}, "notes_on_the_results": {"notes": ["With 2% less and more volume (steps of 0.02 in ln V), and the shape and atoms relaxed, in the same magnetic order, the pressure changes by +4.60 and −4.16 GPa, which is a bulk modulus of 219 GPa. Each 1% of volume changes a by 0.33% and c by 0.33%.", "The integral of the spin density's size, which is 0.56 μB per atom, changes by −3.15% when squeezed and by +3.16% when stretched, so d ln m/d ln V is 1.58. The net moment changes by −0.115 and +0.116 μB per formula unit."]}, "run_times": {"this_property": ["r²SCAN relaxation in a fixed cell, 5 runs (9 atoms, 1,029 k-points, spin-polarised): from 21 s (1 step) to 57 s (3 steps) on 16 vCPUs (Intel Xeon), summing to 3.2 min."]}}